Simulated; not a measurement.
{"formula": "Nb2O3F3", "space_group": "R-3m", "property": "electric field gradients and quadrupole couplings", "method": {"name": "r²SCAN", "program": "dft", "known_error": "In our tests on 74 crystals, 83 quadrupole couplings of various elements lay typically 10% from the measured ones, and within 25% four times in five, though small ones can be far off."}, "notes": ["The gradients are for atoms at rest. Vzz is the tensor's principal value of largest size. A coupling is the size of eQVzz/h, for the isotope's tabulated quadrupole moment Q (Stone, IAEA, INDC(NDS)-0833, 2021)."], "caution": "Some of these results are doubtful; see the notes after them.", "structure": {"cell": {"a": 5.608, "c": 13.742}, "sites": [["Nb", "6c", 0, 0, 0.2363], ["O", "9d", 0.5, 0, 0.5], ["F", "9e", 0.5, 0, 0]], "relaxed_in": "r²SCAN", "starting_structure": "a guess, made by putting other elements into another crystal's structure, and relaxing or resizing it with learned potentials"}, "values": {"sites": {"Nb": {"Vzz_1e21_V_per_m2": 2.19, "asymmetry": 0.0, "Vzz_axis": "along c", "isotope": "93Nb", "quadrupole_coupling_size_MHz": 17.0, "highest_NQR_line_MHz": 2.83}, "O": {"Vzz_1e21_V_per_m2": 1.34, "asymmetry": 0.15, "isotope": "17O", "quadrupole_coupling_size_MHz": 0.828, "highest_NQR_line_MHz": 0.247}, "F": {"Vzz_1e21_V_per_m2": 8.51, "asymmetry": 0.02}}}, "ground_state": {"method": "r²SCAN", "program": "dft", "energy_above_hull_meV_per_atom": 0, "magnetic_order": "none"}, "notes_on_the_results": {"notes": ["By Löwdin's projections, Nb's d orbitals hold 3.03 electrons, and dxy + dx²−y² − (dxz + dyz)/2 − dz² is +0.04, with z along the axis of Vzz. These counts move charge from anions to cations, so they compare only between sites with like neighbours, and to about 0.03 electron. A positive imbalance makes Vzz more positive, but uneven p orbitals, which aren't counted, often outweigh it.", "At O and F, a coarser mesh of k-points may change the gradient by up to a quarter, or by 0.04 × 10²¹ V/m² where it is small."]}, "run_times": {"this_property": ["r²SCAN single point with electric field gradients, 2 runs (8 atoms): 6 s (12×12×12 k-mesh) and 10 s (15×15×15 k-mesh) on 16 vCPUs (AMD EPYC).", "r²SCAN single point (8 atoms, 9×9×9 k-mesh, spin-polarised): 2.8 min on 4 vCPUs (AMD EPYC).", "Together these used 15 vCPU-minutes."]}}